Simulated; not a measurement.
{"formula": "CsAuSe3", "space_group": "C2/c", "property": "electric field gradients and quadrupole couplings", "method": {"name": "r²SCAN+rVV10", "program": "dft", "known_error": "These runs use's own PAW data, which differ from the ground state's."}, "notes": ["The gradients are for atoms at rest. Vzz is the tensor's principal value of largest size. A coupling is the size of eQVzz/h, for the isotope's tabulated quadrupole moment Q (Stone, IAEA, INDC(NDS)-0833, 2021). A site's number counts its element's sites in the structure's order.", "Spin–orbit coupling is left out, which can move the gradients at and beside Au. In our tests it moved some heavy elements' by next to nothing, and Bi's in Bi₂Se₃ by over half.", "The remaining notes are on the crystal's structure and ground state.", "The gap in r²SCAN+rVV10 is typically 20 to 30% too narrow, by our tests."], "values": {"sites": {"Cs": {"Vzz_1e21_V_per_m2": 3.09, "asymmetry": 0.25, "isotope": "133Cs", "quadrupole_coupling_size_MHz": 0.256, "highest_NQR_line_MHz": 0.054}, "Au": {"Vzz_1e21_V_per_m2": -47.2, "asymmetry": 0.05, "Vzz_axis": "towards a neighbouring Se", "isotope": "197Au", "quadrupole_coupling_size_MHz": 625, "highest_NQR_line_MHz": 313}, "Se1": {"Vzz_1e21_V_per_m2": -60.1, "asymmetry": 0.3}, "Se2": {"Vzz_1e21_V_per_m2": 47.9, "asymmetry": 0.71}}}, "structure": {"cell": {"a": 6.519, "b": 13.524, "c": 7.576, "beta": 111.72}, "sites": [["Cs", "4e", 0, 0.1518, 0.25], ["Au", "4e", 0, 0.4259, 0.25], ["Se", "4e", 0, 0.8035, 0.25], ["Se", "8f", 0.2181, 0.4133, 0.0526]], "relaxed_in": "r²SCAN+rVV10", "starting_structure": "a measured one from the Crystallography Open Database"}, "ground_state": {"method": "r²SCAN+rVV10", "program": "dft", "energy_above_hull_meV_per_atom": 7, "magnetic_order": "none"}, "notes_on_the_results": {"notes": ["By Löwdin's projections in the DFT code, Au's d orbitals hold 9.65 electrons, and dxy + dx²−y² − (dxz + dyz)/2 − dz² is +0.22, with z along the axis of Vzz. These counts move charge from anions to cations, so they compare only between sites with like neighbours, and to about 0.03 electron. A positive imbalance makes Vzz more positive, but uneven p orbitals, which aren't counted, often outweigh it.", "The gradient at Au is less sure than the known error says. Those of linear gold(I) were 11 to 38% too small, and those of square-planar gold(III) up to 1.9 mm/s off, most of all where the measured one is near zero."]}, "run_times": {"this_property": ["r²SCAN+rVV10 single point with electric field gradients (10 atoms, 120 k-points): 25 s on 4 vCPUs (Intel Xeon).", "r²SCAN+rVV10 single point (10 atoms, 120 k-points): 47 s on 4 vCPUs (AMD EPYC).", "Together these used 4.8 vCPU-minutes."]}}